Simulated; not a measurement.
{"formula": "Ga3O3(PO4)", "space_group": "R3m", "property": "point defect", "of": {"defect": "interstitial O"}, "method": {"name": "HSE06 supercell at one k-point, with the atoms held where r²SCAN left them after a search in PBEsol, and corrected for its size", "program": "VASP 6.6.1, with our DFT code for the band gap and the permittivities, and pydefect 0.10.1 for the correction", "known_error": "This sort of defect wasn't checked systematically, but donors' levels deeper than 0.1 eV were 0.3 eV from measured ones on average, and anion vacancies' 0.5 eV."}, "notes": ["Charges from +2 to −2 were calculated, in a supercell of 88 atoms whose images lie 10.2 Å apart. There, at one mean-value k-point, away from Γ, VASP relaxed 16 defect structures with PBEsol, and then, with r²SCAN, the best at each charge that the defect held. A relaxation stops, often at its first step in the second functional, once it is predicted to gain under 4 meV more in the first or 8 meV in the second, and that gain is counted. One that runs out of steps may have up to 50 meV left. The size correction (after Kumagai and Oba) uses a static permittivity of 7.6 to 9.4 by axis.", "Each charge's spin was chosen at a k-point that splits degenerate levels, and in PBEsol unless another came close there, so a higher one may be the true one. Only its likeliest places were calculated, so a lower one may have been missed. Only the nearest neighbours are listed, so longer bonds may be left out.", "The remaining notes are on the crystal's structure and ground state.", "The gap in r²SCAN is typically 20 to 30% too narrow, by our tests."], "caution": "Some of these results are doubtful; see the notes after them.", "values": {"host_band_gap_eV": 5.43, "stable_charges": [2, 1, 0, -2], "further_charges_may_be_stable": true, "transition_levels": [{"charges": "+2/+1", "above_valence_band_eV": 0.68, "below_conduction_band_eV": 4.75}, {"charges": "+1/0", "above_valence_band_eV": 1.82, "below_conduction_band_eV": 3.61}, {"charges": "0/-2", "above_valence_band_eV": 3.08, "below_conduction_band_eV": 2.36}]}, "structure": {"cell": {"a": 7.904, "c": 6.739}, "sites": [["Ga", "9b", 0.1299, 0.8701, 0], ["P", "3a", 0, 0, 0.5894], ["O", "3a", 0, 0, 0.8238], ["O", "9b", 0.207, 0.793, 0.772], ["O", "9b", 0.2265, 0.7735, 0.1965]], "relaxed_in": "r²SCAN", "starting_structure": "a measured one from the Crystallography Open Database"}, "ground_state": {"method": "r²SCAN", "program": "our DFT code", "energy_above_hull_meV_per_atom": 0, "magnetic_order": "none"}, "notes_on_the_results": {"notes": ["VASP then ran HSE06 on five of the defect's structures and on the perfect cell, with the atoms held. Those are the states that were stable in r²SCAN or might become so, and the hybrid hasn't tested any other charge. The valence-band top is the perfect cell's highest level, moved by r²SCAN's step from its k-point to the true top, and the gap of 5.4 eV is HSE06's by our DFT code.", "As the Fermi level rises through the gap, the defect's charge goes from +2 to +1, then 0, then −2. (+2/+1) lies 0.68 eV above the valence-band top and 4.75 eV below the conduction-band bottom. (+1/0) lies 1.82 eV above the valence-band top and 3.61 eV below the conduction-band bottom. (0/−2) lies 3.08 eV above the valence-band top and 2.36 eV below the conduction-band bottom. It takes more than one electron at once, but there the charge −1 lies 0.06 eV higher, so near that a negative U isn't shown.", "Counting from the valence-band top, the study from r²SCAN's energies, in the same gap, has (+2/+1) at 0.51 eV; (+1/0) at 1.82 eV; (0/−1) at 2.93 eV; (−1/−2) at 3.02 eV.", "At a charge of −2, it has 1 P at 1.61 Å and 1 Ga at 1.91 Å, and one O atom has moved 0.7 Å away from it. At a charge of 0, it has 1 O at 1.51 Å. At a charge of +1, with one unpaired electron and 67% of the atoms' spin on one O, it has 1 O at 1.36 Å. At a charge of +2, it has 2 O at 1.47 Å.", "At a charge of 0, HSE06 leaves a force of 1.2 eV/Å, net of any in the perfect cell, on an atom, so that state might gain up to some tenths of an eV by relaxing.", "In the study in r²SCAN, the last hole at a charge of +2 is bound hardly more deeply, if at all, than one that traps itself in the perfect crystal, which gains 0.89 eV with its self-interaction avoided. So it may belong or pass to the host, and that charge may not be stable. HSE06 often makes so wide a gap too narrow, by a few tenths of an eV or, in the widest, by over 2 eV, so levels may lie further from one edge or both than is given, and one just inside the true gap may be missed."]}, "run_times": {"this_property": ["Our DFT code, r²SCAN single point (11 atoms, 100 k-points): 9 s on 4 vCPUs (AMD EPYC).", "Our DFT code, HSE06 single point with band energies (11 atoms, 54 k-points, bands at 3 k-points): 27 s on 16 vCPUs (AMD EPYC).", "Our DFT code, r²SCAN single point with band energies (11 atoms, 160 k-points, bands at 4 k-points): 14 s on 4 vCPUs (AMD EPYC).", "Our DFT code, r²SCAN DFPT Γ-point phonons, permittivity and Born charges with their ground state (11 atoms, 100 k-points, further k-points of its own for the field's response): 19 s on 16 vCPUs (AMD EPYC).", "pydefect, finite-size charge corrections, 19 runs: 2 to 4 s each on 4 vCPUs, summing to 45 s.", "Its runs, timed or not, include those on the perfect crystal, and the semilocal search for the defect's structures."]}}